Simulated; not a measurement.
{"formula": "C12H10Cu3N36O2", "space_group": "P-1", "property": "refractive index and optical absorption", "method": {"name": "r²SCAN+rVV10 by independent particles, moved to HSE06's gap, without excitons, local fields, phonons or spin–orbit coupling", "program": "dft", "known_error": "We have no test on magnets, and in our tests on 54 other crystals with direct gaps over 1.2 eV, it missed the refractive index measured below the gap by 3% on average."}, "notes": ["The onsets share the error of HSE06's gap. In our tests on nine magnetic oxides of copper, HSE06's gap was always wider than the measured one, by 1.4 eV on average.", "The remaining notes are on the crystal's structure and ground state.", "r²SCAN binds monovalent Cu in oxides too weakly against divalent Cu and the metal, by about 0.1 eV for each Cu atom in our test against measurement. So it makes Cu₂O unstable against CuO and Cu, though the real one is stable.", "Without a U, the gap in r²SCAN+rVV10 of a compound with moments on an open d shell can be several times too narrow.", "r²SCAN+rVV10 can choose the wrong magnetic order, or give one to a crystal that really has none."], "caution": "Some of these results are doubtful; see the notes after them.", "structure": {"cell": {"a": 6.278, "b": 7.895, "c": 13.385, "alpha": 73, "beta": 83.78, "gamma": 75.66}, "sites": [["Cu", "1a", 0, 0, 0], ["Cu", "2i", 0.1261, 0.1296, 0.227], ["C", "2i", 0.0314, 0.3789, 0.3633], ["C", "2i", 0.2073, 0.0749, 0.4729], ["C", "2i", 0.3289, 0.7404, 0.2641], ["C", "2i", 0.34, 0.8117, 0.4304], ["C", "2i", 0.3641, 0.8232, 0.594], ["C", "2i", 0.3841, 0.8204, 0.7716], ["O", "2i", 0.1511, 0.2463, 0.9994], ["N", "2i", 0.0303, 0.3514, 0.2695], ["N", "2i", 0.0646, 0.4498, 0.6381], ["N", "2i", 0.0735, 0.4862, 0.7921], ["N", "2i", 0.1112, 0.2546, 0.4538], ["N", "2i", 0.1278, 0.3701, 0.7373], ["N", "2i", 0.1861, 0.861, 0.8172], ["N", "2i", 0.2016, 0.853, 0.1134], ["N", "2i", 0.2141, 0.8928, 0.2033], ["N", "2i", 0.2232, 0.9213, 0.8954], ["N", "2i", 0.2374, 0.9889, 0.3969], ["N", "2i", 0.2657, 0.9991, 0.5716], ["N", "2i", 0.3023, 0.686, 0.1199], ["N", "2i", 0.3844, 0.6115, 0.2143], ["N", "2i", 0.3859, 0.7046, 0.3646], ["N", "2i", 0.4066, 0.7215, 0.5269], ["N", "2i", 0.4327, 0.7396, 0.6915], ["N", "2i", 0.4311, 0.916, 0.8986], ["N", "2i", 0.4627, 0.1477, 0.1793], ["H", "2i", 0.1034, 0.3058, 0.5167], ["H", "2i", 0.1127, 0.3492, -0.0625], ["H", "2i", 0.31, 0.2074, 0.9956], ["H", "2i", 0.468, 0.5742, 0.3987], ["H", "2i", 0.4927, 0.3991, 0.2831]], "relaxed_in": "r²SCAN+rVV10", "starting_structure": "a measured one from the Crystallography Open Database"}, "values": {"refractive_index_at_long_wavelengths": 1.84, "electronic_permittivity": 3.4, "refractive_index_at_589_nm": 1.89, "refractive_index_at_589_nm_by_polarisation": {"at 27° from a": 1.64, "at 37° from b": 1.96, "at 9° from c": 2.03}, "birefringence_at_long_wavelengths": 0.363, "birefringence_at_589_nm": 0.388, "abbe_number": 26, "onset_of_direct_absorption_at_1_per_μm_eV": 3.25, "onset_above_band_gap_eV": 0.11, "onset_of_direct_absorption_at_10_per_μm_eV": 5.54, "direct_absorption_at_589_nm_per_μm": 0, "efficiency_of_an_ideal_solar_cell_0.5_μm_thick_by_direct_absorption_percent": 2.1}, "ground_state": {"method": "r²SCAN+rVV10", "program": "dft", "energy_above_hull_meV_per_atom": 225, "magnetic_order": "ferrimagnetic", "kind_of_order_is_decided_in_this_method": false}, "notes_on_the_results": {"notes": ["Every transition is moved up by 1.71 eV, which makes the least direct gap 3.25 eV, as in HSE06. The band gap in HSE06 is 3.15 eV, and without phonons nothing is absorbed between the two.", "The transition across r²SCAN+rVV10's least direct gap, at Γ, is weak: its Kane energy 2|p|²/m is 0.06 eV, as a mean over polarisations. The first transition at that point whose mean Kane energy is 1 eV or more lies 2.42 eV higher.", "Some polarisation reaches 1 per μm at 3.25 eV, and at 4.38 eV all of them do, a spread of 1.13 eV. The first polarisation lies at 26° from c and the last nearly perpendicular to the ac plane, 90° apart.", "Up to 10 eV, the mean ε₂, smoothed by 0.1 eV, has peaks of 4.7 at 6.1 eV and 3.0 at 8.3 eV.", "Sunlight (AM1.5G) offers 1.2 mA/cm² above the band gap of 3.15 eV, of which a film 500 nm thick on a mirror, with no reflection at its front, absorbs 0.8 by direct transitions. With only the radiative loss of a perfect absorber with that gap, a film's efficiency would be 2.1%. That is as uncertain as the absorption near the edge.", "The shift exceeds the gap that it corrects, so the strength of the absorption near the edge is uncertain. Where that absorption is strong, the index is uncertain too, even at long wavelengths. In a magnet one shift for all transitions is crude, and those within an ion's own shell, which colour many such crystals, are missing. Local fields would lower the index and the absorption most for light polarised perpendicular to its layers. In our tests on four layered semiconductors, that index less the one within the layers was 0.2 to 0.6 too high, so a large birefringence may be half the real one, and a small one many times too small or of the wrong sign.", "The remaining notes are on the crystal's structure and ground state.", "The magnetic order is undecided, since the lowest states are too close to rank with confidence."]}, "run_times": {"this_property": ["HSE06 single point with band energies (63 atoms, 18 k-points, bands at 8 k-points, spin-polarised): 92 s on 32 vCPUs (AMD EPYC).", "r²SCAN+rVV10 single point with independent-particle optics (63 atoms, 96 k-points, 24-point k-mesh for the optics, 304 bands, k·p interpolation between the k-points, spin-polarised): 3.2 min on 16 vCPUs (AMD EPYC).", "r²SCAN+rVV10 single point with independent-particle optics (63 atoms, 96 k-points, 1 k-point for the optics, 81 empty bands, spin-polarised): 4.6 min on 16 vCPUs (AMD EPYC).", "Together these used 2.9 vCPU-hours."]}}